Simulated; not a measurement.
{"step": "RuCl2(CO)3* → RuCl(CO)3* + Cl*", "covered_by": "CH3*, 6 in the cell, or 6.2 a nm²", "face": "CsCl-type RuSi(110)", "about": "Part of a network of reactions for the thermal atomic layer deposition of RuSi on itself. The slab was cut from the crystal at rev-vdW-DF2's lattice (a = 2.931 Å), and is 6.3 Å thick, with its lowest 50% of atoms held and Ru and Si outermost. In rev-vdW-DF2 it had the lowest surface energy of 8 endings of 5 low-index faces that aren't polar, each in its smallest cell, at chemical potentials midway between those of the film's equilibria with its two neighbouring solids. In rev-vdW-DF2's tests of this slab with Cl, CO and an adatom, a finer k-mesh than the energies' moved an energy of adsorption by up to 0.03 eV (1.5%), a wider cell (where the site was the same) by 0.02 eV (1.1%), and more held layers by 0.04 eV (2.2%), where the percentages are of those energies' mean size. The film is taken to be this form of the crystal, though it may grow in another, or be amorphous.", "method": "Plane-wave PAW DFT in our DFT code. rev-vdW-DF2 made the structures and vibrations, from starts that learned potentials proposed, and r²SCAN+rVV10, optB88-vdW and RPBE are single points on those structures. optB88-vdW is close kin to rev-vdW-DF2, so their agreement shows little. RPBE has no dispersion, so it binds large fragments too weakly, to the slab and to each other. A star marks what is adsorbed. Energies are electronic, with no zero-point energy unless they say so. PET-MAD ran with D3 dispersion. The slab is Ru32Si32, with its lowest 32 atoms held, in a cell of 0.97 nm² by 25 Å, with a dipole correction. Its k-mesh is 2×2 shifted for structures and 3×3 for energies, which are extrapolated from a Gaussian smearing of 0.2 eV. Each energy had a search for lower electronic states. rev-vdW-DF2's also tested for a magnet, and the other methods have spin only where it found one. In a bond or a structure the slab's atoms are marked (s) and the layer's (l), and z is from the slab's highest atom under the layer alone. Atoms count as bonded within 1.22 times the sum of their covalent radii plus 0.1 Å, and hollows of different stacking aren't told apart. Wavenumbers are with the slab held still, so by the reduced mass the stretch of a bond to one of its atoms is too low, by up to about half where that atom is much the lighter. The layer is held still too, so the stretch of a heavy atom's bond to one of its light atoms can be several times too low. The layer's copies are spectators, and whatever the equation names is added to them. Every structure has that same count, which stay whole on the slab but are arranged anew, and its energy is taken against the layer alone, as its own search arranged it, which needn't be the lowest way. What is added can squeeze the spectators into the rest of a small cell, which can cost more than on a wide face at this coverage. Only a metal atom that is added, bare or in a complex, may bond to spectators, and not if one of its ligands is their like. Any other bond to one counts as another species, and so as another step. Whether such a layer would form, or last at a process's temperature, isn't tested here. Each reactant and product is at its lowest found, in a cell of its own with the whole layer. But RuCl2(CO)3* was sought by landing the free molecule, so a lower form may lie behind a barrier. A path may pass through such a form, and the values still count from the given one.", "the_layer_alone_in_rev-vdW-DF2": {"copies_by_their_bonds": {"C to 1 Ru": 6}}, "search": "The learned potential PET-MAD began 18 scans and 40 guesses with the bonds half made, tried tops in 64 further arrangements of the spectators, and refined the lowest. DFT tried 3 of its lowest paths, and a lower one may exist. Moves between sites, of the spectators too, are taken to be faster than the step.", "known_errors": ["Against 15 barriers of small molecules on Ru, Rh, Ir and NiAl, derived from measurements (three are those of functionals that match molecular beams, one of them RPBE), the mean absolute error was 0.41 eV (46% of the mean size) in rev-vdW-DF2, 0.50 (55%) in r²SCAN+rVV10, 0.35 (39%) in optB88-vdW and 0.16 (18%) in RPBE. On average rev-vdW-DF2 put the 7 from the gas 0.56 eV (77%) too low, the 5 splittings on the surface 0.29 eV (31%) too low and the 3 recombinations 0.28 eV (22%) too high. In rev-vdW-DF2, 29 differences between them of over 0.2 eV (0.87 on average) were 58% off, and 86% had the right sign. So rev-vdW-DF2 missed our pass mark (0.2 eV and 25%, with differences under 50% off and 85% right in sign). RPBE met it. Trends between faces are barely tested. No measured case had a halogen, a precursor or a large ligand, or was on Mo or a silicide.", "In all 26 whole reactions that were checked against tabulated enthalpies (of metal halides, carbonyls and RuO₄), all four methods put the way from the gaseous precursor to the film too far uphill, by a mean 1.6 to 1.9 eV a molecule (47% to 57% of the mean size). Their spread doesn't show this error, and how it's shared among the steps is unknown.", "That check is of clean faces. Among spectators only two values were checked, water's binding among O on Ru and CO's barrier to burning among O on Rh (with 0.44 of a layer, against the measured 0.5), and the mean absolute error was 0.18 eV (20% of the mean size) in rev-vdW-DF2, 0.33 (37%) in r²SCAN+rVV10, 0.18 (21%) in optB88-vdW and 0.27 (30%) in RPBE. These are too few for a pass.", "A lower arrangement may exist. A fragment that is no step's reactant has seldom had such a start.", "Of 161 random states and tops on covered faces, a search twice as long from another seed found one lower by over 0.1 eV for 29 (18%), by 1.12 eV at most, and only a higher one for 25. It found one for 1 of the 2 that had none.", "In 14 random cases with no spin in the narrower cells, VASP's r²SCAN+rVV10 gave the saddles' heights over their two ends within 0.008 eV of this program's on average (1.0% of their mean size), and 0.04 eV at worst."], "outcome": "The top is a saddle that was converged on DFT's forces, with a negative curvature along its mode. DFT relaxations from its two sides gave the structures before and after it. Those could stop at 0.05 eV/Å, so either may be a shelf and no true minimum.", "top_above_the_reactants_eV": {"covered": {"rev-vdW-DF2": 0.76, "r²SCAN+rVV10": 0.56, "optB88-vdW": 1.0, "RPBE": 0.73, "range": "0.44 eV, 58% of their mean size (0.44 eV without RPBE)"}, "clean": {"rev-vdW-DF2": 0.28, "r²SCAN+rVV10": 0.27, "optB88-vdW": 0.28, "RPBE": 0.19}}, "top_above_the_free_molecule_eV": {"covered": {"rev-vdW-DF2": -0.75, "r²SCAN+rVV10": -1.22, "optB88-vdW": -0.7, "RPBE": 2.47, "range": "3.69 eV, 287% of their mean size (0.52 eV without RPBE)", "signs": "differ, but only by RPBE's"}, "clean": {"rev-vdW-DF2": -2.88, "r²SCAN+rVV10": -3.1, "optB88-vdW": -2.82, "RPBE": -0.99}}, "rise_of_the_top_from_the_clean_face_eV": {"rev-vdW-DF2": 2.12, "r²SCAN+rVV10": 1.88, "optB88-vdW": 2.11, "RPBE": 3.45, "range": "1.57 eV, 66% of their mean size (0.24 eV without RPBE)", "signs": "agree"}, "entrance": "PET-MAD pressed the molecule through the layer onto the slab and lifted it off in several ways, and DFT relaxed only the highest point of the lowest one or two, with the height of its centre held and springs that keep its bonds from stretching far, which can raise it. A point whose layer then moved by over 0.8 Å is passed over, so the easiest way in may be lower. It lay 5.0 Å from the slab, and at -0.26 eV against the free molecule in rev-vdW-DF2. So no clear barrier over the gas was seen, but the potential may hide one further in. The layer moved by up to 0.5 Å in that relaxation, so a point further in may lie higher.", "rates": {"about": "By transition-state theory, at kT/h over the highest in free energy of the top and the two sides, with no tunnelling, diffusion or count of equivalent paths. Where two fragments meet, a constant is per site, and is to be multiplied by both coverages. The adsorbate's atoms vibrate harmonically on a rigid slab, with imaginary modes and those under 50 cm⁻¹ raised to that, which understates the entropy of what is loosely bound. They leave out the layer's own vibrations and the entropy of its arrangements. The products apart have no energy here, so no rise to them is counted.", "°C": [200, 300, 400], "forward": {"rev-vdW-DF2_zero_point_change_to_the_top_eV": -0.01, "rev-vdW-DF2_prefactor_over_the_top_at_300_°C_per_s": "3.7e+12", "log10_rate_constant_per_s": {"rev-vdW-DF2": [4.6, 6.0, 7.0], "r²SCAN+rVV10": [6.7, 7.8, 8.5], "optB88-vdW": [2.1, 3.9, 5.2], "RPBE": [4.9, 6.3, 7.2], "range": [4.6, 3.9, 3.3], "range_without_RPBE": [4.6, 3.9, 3.3]}}, "from_the_gas": {"about": "Of an ideal gas that is trapped at every collision, and then either leaves or takes this step, on 15 sites a nm². It assumes a free way to where the path begins, which may be a ready hole in the layer, so the real chance may be orders of magnitude lower.", "collisions_per_site_and_s_at_10_Pa": [5000.0, 4600.0, 4200.0], "log10_chance_per_collision_if_the_way_in_is_free": {"rev-vdW-DF2": [-0.5, -1.7, -2.5], "r²SCAN+rVV10": [0.0, 0.0, 0.0], "optB88-vdW": [-1.0, -2.1, -2.9], "RPBE": [-34.7, -30.0, -26.6], "range": [34.7, 30.0, 26.6], "range_without_RPBE": [1.0, 2.1, 2.9]}}}, "in_rev-vdW-DF2": {"apart": {"RuCl2(CO)3*": "Ru to 2 Ru and 1 Si; C to 1 Ru (×2); Cl to 1 Ru and 1 Si; Cl to 1 Ru"}, "along_the_path": {"before": {"eV_against_the_top_on_the_structures_mesh": -0.02, "parting_Ru1–Cl8_Å": 2.63, "bonded": "Ru to 2 Ru and 1 Si; C to 1 Ru (×2); Cl to 1 Ru and 1 Si"}, "top": {"eV_against_the_top_on_the_structures_mesh": 0.0, "parting_Ru1–Cl8_Å": 2.95, "bonded": "Ru to 2 Ru and 1 Si; C to 1 Ru (×2); Cl to 1 Ru and 1 Si"}, "after": {"eV_against_the_top_on_the_structures_mesh": -0.05, "parting_Ru1–Cl8_Å": 3.47, "bonded": "Ru to 2 Ru and 1 Si; C to 1 Ru (×2); Cl to 2 Ru and 1 Si"}}, "at_the_top": {"bonds_to_the_slab_Å": {"Ru1–Si(s)": [2.4], "Ru1–Ru(s)": [2.86, 2.86], "C2–Ru(s)": [2.08], "C6–Ru(s)": [2.11], "Cl8–Si(s)": [2.4], "Cl8–Ru(s)": [2.54]}, "own_bonds_Å": {"Ru1–C2": 2.01, "C2–O3": 1.19, "Ru1–C4": 1.98, "C4–O5": 1.14, "Ru1–C6": 1.94, "C6–O7": 1.19, "Ru1–Cl9": 2.41}, "bader_charge_e": -1.38, "bader_charges_e": {"Ru1": 0.52, "C2": 0.72, "O3": -1.12, "C4": 1.02, "O5": -1.08, "C6": 0.75, "O7": -1.1, "Cl8": -0.56, "Cl9": -0.52}, "work_function_eV": {"the_layer_alone": 4.92, "with_it": 5.39}, "wavenumbers_cm-1": "20 58 82 104 122 129 147 169 170 174 204 225 251 266 290 344 362 388 422 441 481 509 531 610 1727 1760 2034", "to_the_nearest_spectators_Å": ["O7–H(l) 1.93", "O7–H(l) 2.14", "C2–H(l) 2.33"], "structure_Å": "Ru1 0.00 0.00 2.13; C2 -0.66 1.90 2.09; O3 -1.14 2.56 2.95; C4 0.65 0.53 3.92; O5 0.98 0.82 4.98; C6 -1.91 -0.32 2.12; O7 -2.63 -0.32 3.07; Cl8 2.80 0.93 2.02; Cl9 0.05 -2.18 3.17; Si(s) 0.70 -0.58 -0.09; Ru(s) -0.33 1.91 0.03; Ru(s) -1.86 -0.50 0.02; Si(s) 2.38 2.06 -0.05; Ru(s) 3.34 -0.59 0.07; H(l) -3.86 0.97 2.33; H(l) -4.12 -1.63 2.27; H(l) 1.33 3.06 2.47"}}, "notes": ["In RPBE the reactant lies above the free molecule at this structure, so barriers and rates from that state mean little there."], "doubts": ["Some of these results are doubtful; see the notes after them."], "notes_on_the_results": {"doubts": ["RuCl2(CO)3*, with the layer, moves an atom of the slab by about 1.07 Å, so it doesn't simply lie on the face as that was cut.", "In rev-vdW-DF2 2 of 6 starts of RuCl2(CO)3* didn't stay as they were. The lowest of those bonded to a spectator, or changed or pushed off one, 0.27 eV below the given state, which may be short-lived.", "On a rigid slab the saddle has no imaginary mode, so its lowest one is left out of the rates.", "The top, with the layer, moves an atom of the slab by about 0.87 Å, so it doesn't simply lie on the face as that was cut."]}, "run_times": ["a search for a fragment's layers with the learned potential PET-MAD (120 atoms): 3,605 s on 16 vCPUs (AMD EPYC).", "anneals by molecular dynamics, and relaxations with a learned potential, and not DFT (88 atoms): 97 s on one shared H100.", "relaxations with a learned potential, and not DFT (88 atoms): 2 s on one shared H100.", "rev-vdW-DF2 relaxation of a slab in our DFT code, 5 runs (88 atoms): 67 to 362 s each on 16 vCPUs (AMD EPYC).", "rev-vdW-DF2 single point on a slab in our DFT code, with a search for lower electronic states, 4 runs (88 to 97 atoms): 20 to 690 s each on 16 vCPUs (AMD EPYC, Intel Xeon).", "a search for a fragment's poses with the learned potential PET-MAD (73 atoms): 981 s on 16 vCPUs (AMD EPYC).", "a search for a step's saddles with the learned potential PET-MAD, 2 runs (73 to 97 atoms): 936 to 1,841 s each on 16 vCPUs (AMD EPYC, Intel Xeon).", "a search for a fragment's poses among spectators with the learned potential PET-MAD (97 atoms): 908 s on 16 vCPUs (AMD EPYC).", "rev-vdW-DF2 search for a saddle and its ends in our DFT code, with the learned potential PET-MAD choosing the steps (97 atoms): 1,798 s on 16 vCPUs (Intel Xeon).", "r²SCAN+rVV10 single point on a slab in our DFT code, with a search for lower electronic states, 2 runs (88 to 97 atoms): 213 to 377 s each on 16 vCPUs (Intel Xeon).", "optB88-vdW single point on a slab in our DFT code, with a search for lower electronic states, 2 runs (88 to 97 atoms): 93 to 149 s each on 16 vCPUs (Intel Xeon).", "RPBE single point on a slab in our DFT code, with a search for lower electronic states, 2 runs (88 to 97 atoms): 60 to 86 s each on 16 vCPUs (Intel Xeon).", "rev-vdW-DF2 force constants of an adsorbate by finite differences in our DFT code, 2 runs (97 atoms): 595 to 654 s each on 16 vCPUs (Intel Xeon)."]}